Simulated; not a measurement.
{"formula": "Zr2Pd9In", "space_group": "P4/mmm", "property": "electric field gradients and quadrupole couplings", "method": {"name": "r²SCAN", "program": "our DFT code", "known_error": "In our tests on 74 crystals, 83 quadrupole couplings of various elements lay typically 10% from the measured ones, and within 25% four times in five, though small ones can be far off."}, "notes": ["The gradients are for atoms at rest. Vzz is the tensor's principal value of largest size. A coupling is the size of eQVzz/h, for the isotope's tabulated quadrupole moment Q (Stone, IAEA, INDC(NDS)-0833, 2021). A site's number counts its element's sites in the structure's order.", "Spin–orbit coupling is left out, which can move the gradients at and beside In. In our tests it moved some heavy elements' by next to nothing, and Bi's in Bi₂Se₃ by over half.", "At Pd1, Pd2, Pd3 and Pd4, a coarser mesh of k-points may change the gradient by up to a quarter, or by 0.04 × 10²¹ V/m² where it is small."], "caution": "Some of these results are doubtful; see the notes after them.", "structure": {"cell": {"a": 3.999, "c": 11.997}, "sites": [["Zr", "2g", 0, 0, 0.3301], ["Pd", "1c", 0.5, 0.5, 0], ["Pd", "2e", 0, 0.5, 0.5], ["Pd", "2h", 0.5, 0.5, 0.3343], ["Pd", "4i", 0, 0.5, 0.1697], ["In", "1a", 0, 0, 0]], "relaxed_in": "r²SCAN", "starting_structure": "a calculated one from the Alexandria database"}, "values": {"sites": {"Zr": {"Vzz_1e21_V_per_m2": null}, "Pd1": {"Vzz_1e21_V_per_m2": -6.84, "asymmetry": 0.0, "isotope": "105Pd", "quadrupole_coupling_size_MHz": 109, "highest_NQR_line_MHz": 32.7}, "Pd2": {"Vzz_1e21_V_per_m2": -8.4, "asymmetry": 0.11, "isotope": "105Pd", "quadrupole_coupling_size_MHz": 134, "highest_NQR_line_MHz": 40.1}, "Pd3": {"Vzz_1e21_V_per_m2": -10.1, "asymmetry": 0.0, "isotope": "105Pd", "quadrupole_coupling_size_MHz": 160, "highest_NQR_line_MHz": 48.1}, "Pd4": {"Vzz_1e21_V_per_m2": -9.37, "asymmetry": 0.03, "isotope": "105Pd", "quadrupole_coupling_size_MHz": 150, "highest_NQR_line_MHz": 44.9}, "In": {"Vzz_1e21_V_per_m2": 0.78, "asymmetry": 0.0, "Vzz_axis": "along c", "isotope": "115In", "quadrupole_coupling_size_MHz": 14.6, "highest_NQR_line_MHz": 2.44}}}, "ground_state": {"method": "r²SCAN", "program": "our DFT code", "energy_above_hull_meV_per_atom": 0, "magnetic_order": "none"}, "notes_on_the_results": {"notes": ["In 10²¹ V/m², Vzz comes out as +0.18 (asymmetry 0.00) at Zr. That isn't given as a value, since it changes much with the k-points.", "By Löwdin's projections, In's p orbital along the axis of Vzz holds 0.69 electrons, and the two across it 0.66 each on average. These counts move charge from anions to cations, so they compare only between sites with like neighbours, and to about 0.03 electron. In our tests an imbalance of under 0.2 electron followed the gradient poorly.", "The gradient at Pd1, Pd2, Pd3 and Pd4 is what is left of large parts that cancel. In our repeats of gradients over 0.3 × 10²¹ V/m² that passed our other checks, our DFT code's and VASP's sizes differed by over a quarter at 3 of 36 sites of Pd and 12 of 55 of Pt."]}, "run_times": {"this_property": ["Our DFT code, r²SCAN single point with electric field gradients (12 atoms, 968 k-points): 12 s on 16 vCPUs (AMD EPYC).", "Our DFT code, r²SCAN single point with electric field gradients (12 atoms, 486 k-points): 27 s on 4 vCPUs (Intel Xeon).", "Our DFT code, r²SCAN single point (12 atoms, 486 k-points): 41 s on 4 vCPUs (Intel Xeon).", "Together these used 7.7 vCPU-minutes."]}}